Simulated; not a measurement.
{"formula": "La2Ag2O2TeSe", "space_group": "P4mm", "property": "point defect", "of": {"defect": "Se vacancy"}, "method": {"name": "DD-RSH-CAM supercell at one k-point, with the atoms held where r²SCAN left them after a search in PBEsol, and corrected for its size", "program": "VASP 6.6.1, with our DFT code for the band gap and the permittivities, and pydefect 0.10.1 for the correction", "known_error": "Seven anion vacancies' levels were 0.2 eV from measured ones on average."}, "notes": ["Charges from +2 to −2 were calculated, in a supercell of 64 atoms whose images lie 11.8 Å apart. There, at one mean-value k-point, away from Γ, VASP relaxed twelve defect structures with PBEsol, and then, with r²SCAN, the best at each charge that the defect held. A relaxation stops, often at its first step in the second functional, once it is predicted to gain under 4 meV more in the first or 8 meV in the second, and that gain is counted. One that runs out of steps may have up to 50 meV left. The size correction (after Kumagai and Oba) uses a static permittivity of 17 to 23 by axis.", "Only the nearest neighbours are listed, so longer bonds may be left out.", "The remaining notes are on the crystal's structure and ground state.", "r²SCAN puts Cu's and Ag's filled d levels too high, so such a compound's gap is typically 0.6 to 1.1 eV too narrow, and can close.", "With spin–orbit coupling a gap in r²SCAN is usually too narrow, so it needn't be nearer the real one than the gap without."], "caution": "Some of these results are doubtful; see the notes after them.", "values": {"host_band_gap_eV": 2.36, "stable_charges": [2, 1, 0, -1, -2], "transition_levels": [{"charges": "+2/+1", "above_valence_band_eV": 0.49, "below_conduction_band_eV": 1.88}, {"charges": "+1/0", "above_valence_band_eV": 0.63, "below_conduction_band_eV": 1.74}, {"charges": "0/-1", "above_valence_band_eV": 2.24, "below_conduction_band_eV": 0.12}, {"charges": "-1/-2", "above_valence_band_eV": 2.32, "below_conduction_band_eV": 0.05}]}, "structure": {"cell": {"a": 4.183, "c": 9.701}, "sites": [["Ag", "2c", 0.5, 0, 0], ["La", "1a", 0, 0, 0.3555], ["La", "1b", 0.5, 0.5, 0.5995], ["O", "2c", 0.5, 0, 0.4788], ["Te", "1a", 0, 0, 0.7943], ["Se", "1b", 0.5, 0.5, 0.1888]], "relaxed_in": "r²SCAN", "starting_structure": "a calculated one from the Open Quantum Materials Database"}, "ground_state": {"method": "r²SCAN", "program": "our DFT code", "energy_above_hull_meV_per_atom": 3, "magnetic_order": "none"}, "notes_on_the_results": {"notes": ["VASP then ran DD-RSH-CAM on five of the defect's structures and on the perfect cell, with the atoms held. Those are the states that were stable in r²SCAN or might become so, and the hybrid hasn't tested any other charge. The valence-band top is the perfect cell's highest level, moved by r²SCAN's step from its k-point to the true top, and the gap of 2.4 eV is DD-RSH-CAM's by our DFT code. These values leave out spin–orbit coupling, which narrows the ground state's gap by 0.19 eV. DD-RSH-CAM's share of exact exchange falls from 100% at short range to 14% at long range, which is the inverse of the crystal's electronic permittivity, and is half way between at 0.4 Å.", "As the Fermi level rises through the gap, the defect's charge goes from +2 to +1, then 0, then −1, then −2. (+2/+1) lies 0.49 eV above the valence-band top and 1.88 eV below the conduction-band bottom. (+1/0) lies 0.63 eV above the valence-band top and 1.74 eV below the conduction-band bottom. (0/−1) lies 2.24 eV above the valence-band top and 0.12 eV below the conduction-band bottom. (−1/−2) lies 2.32 eV above the valence-band top and 0.05 eV below the conduction-band bottom.", "Counting from the valence-band top, the study from r²SCAN's energies, in HSE06's gap of 2.0 eV, has (+2/+1) at 0.27 eV; (+1/0) at 0.34 eV; (0/−1) at 1.95 eV. That puts (+2/+1) 1.78 eV, (+1/0) 1.71 eV and (0/−1) 0.10 eV below HSE06's conduction-band bottom.", "At a charge of +2, its 4 nearest Ag (at first 2.78 Å away) move about 0.2 Å outwards, and its 4 nearest La (at first 3.37 Å away) move about 0.1 Å outwards. At a charge of +1, with one unpaired electron, its 4 nearest Ag (at first 2.78 Å away) move about 0.1 Å inwards, and its 4 nearest La (at first 3.37 Å away) move about 0.05 Å outwards. At a charge of 0, its 4 nearest Ag (at first 2.78 Å away) move about 0.3 Å inwards, and its 4 nearest La (at first 3.37 Å away) move about 0.05 Å outwards. At a charge of −1, with one unpaired electron and 51% of the atoms' spin on four Ag and one Se, one Ag atom nearby moves 1.1 Å towards the site, and then has 3 Ag at 2.73 to 2.81 Å, 1 Se at 2.80 Å and 2 La at 3.42 Å, while one other Ag atom moves 1.1 Å towards the site. At a charge of −2, one Ag atom nearby moves 1.2 Å towards the site, and then has 3 Ag at 2.69 to 2.74 Å, 1 Se at 2.81 Å and 2 La at 3.33 Å, while one other Ag atom moves 1.2 Å towards the site.", "That near the conduction-band bottom, and at so high a charge, (−1/−2) may not lie in the gap at all, given the error of the correction for the cell's size.", "The charges +1 and −1 are stable by 0.07 eV at most, which is within this method's error, so they may not all be stable. In our tests on nine oxides of Zn, Cd or main-group metals, DD-RSH-CAM's gap was always wider than the measured one, by 0.7 eV on average. So this gap may be too wide, and levels may lie nearer one edge or both than is given."]}, "run_times": {"this_property": ["Our DFT code, r²SCAN DFPT permittivity and Born charges with their ground state (8 atoms, 100 k-points, further k-points of its own for the field's response): 84 s on 4 vCPUs (AMD EPYC).", "Our DFT code, RPA@r²SCAN dielectric matrix at one q-point with its ground state (8 atoms, 4 k-points, 708 empty bands, 150 eV screening cutoff): 8 s on 16 vCPUs (AMD EPYC).", "Our DFT code, DD-RSH-CAM single point (8 atoms, 64 k-points): 40 s on 16 vCPUs (AMD EPYC).", "Our DFT code, DD-RSH-CAM's screened stand-in single point with band energies (8 atoms, 64 k-points, bands at 1 k-point): 59 s on 16 vCPUs (AMD EPYC).", "Our DFT code, r²SCAN single point (8 atoms, 64 k-points): 11 s on 4 vCPUs (AMD EPYC).", "Our DFT code, HSE06 single point with band energies (8 atoms, 64 k-points, bands at 1 k-point): 46 s on 16 vCPUs (AMD EPYC).", "Our DFT code, r²SCAN single point with band energies (8 atoms, 147 k-points, bands at 4 k-points): 12 s on 4 vCPUs (AMD EPYC).", "Our DFT code, r²SCAN DFPT Γ-point phonons, permittivity and Born charges with their ground state (8 atoms, 100 k-points, further k-points of its own for the field's response): 39 s on 16 vCPUs (AMD EPYC).", "pydefect, finite-size charge corrections, 17 runs: 2 to 4 s each on 4 vCPUs, summing to 45 s.", "Its runs, timed or not, include those on the perfect crystal, and the semilocal search for the defect's structures."]}}